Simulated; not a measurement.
{"formula": "ErPdAl", "space_group": "P-62m", "property": "plasma frequency and Fermi velocity", "method": {"name": "r²SCAN", "program": "Our DFT code and BoltzTraP2 26.3.1", "known_error": "In our tests on 28 metals, its plasma frequencies missed the measured ones by 13% in the median and were mostly too high, most of all in the magnets Fe and FeSn, at 1.7 and 2.6 times the measured."}, "notes": ["BoltzTraP2 interpolated the bands from 629 irreducible k-points. The sums over the Fermi surface are at 300 K, without spin–orbit coupling. The plasma frequency is Drude's, unscreened. All electrons are taken to have one mean free path λ, which isn't calculated. Correlations that make electrons heavier are left out.", "The remaining notes are on the crystal's structure and ground state.", "A real form can lie above another if it is made at high pressure or temperature. DFT can also misrank two forms, as r²SCAN puts rutile above anatase, and hcp Co above bcc.", "Er is calculated as trivalent, with its 4f electrons held in the core, so their moment and levels are left out. Its PAW file is pslibrary's, regenerated with an added f projector that was set by agreement with VASP."], "caution": "The crystal's structure or ground state is in some doubt; see the notes after the results.", "structure": {"cell": {"a": 7.16, "c": 3.915}, "sites": [["Er", "3f", 0.4159, 0, 0], ["Pd", "1a", 0, 0, 0], ["Pd", "2d", "1/3", "2/3", 0.5], ["Al", "3g", 0.7601, 0, 0.5]], "relaxed_in": "r²SCAN", "starting_structure": "a calculated one from the Materials Project"}, "values": {"plasma_frequency_eV": 4.48, "rms_fermi_velocity_1e5_m_per_s": 4.97, "resistivity_times_mean_free_path_1e-16_ohm_m2": 13.0, "lowest_plasma_frequency_eV": 3.75, "highest_plasma_frequency_eV": 5.67, "resistivity_times_mean_free_path_along_best_axis_1e-16_ohm_m2": 8.33, "resistivity_times_mean_free_path_along_worst_axis_1e-16_ohm_m2": 18.2}, "ground_state": {"method": "r²SCAN", "program": "our DFT code", "energy_above_hull_meV_per_atom": 13, "magnetic_order_without_4f_moments": "none"}, "notes_on_the_results": {"notes": ["The plasma frequency is 3.75 eV in the ab plane and 5.67 along c, with a root mean square of 4.48. On their own k-mesh, these sums have 0.60 states per eV and atom at the Fermi level.", "The resistivity times λ is 18.2 × 10⁻¹⁶ Ω m² in the ab plane and 8.33 along c, with a harmonic mean of 13.0.", "The remaining notes are on the crystal's structure and ground state.", "The crystal lies 13 meV per atom above another structure of this formula, one from the Materials Project in space group Pnma."]}, "run_times": {"this_property": ["Our DFT code, r²SCAN single point with band energies, 2 runs (9 atoms, 360 k-points): 27 s (bands at 56 k-points) and 46 s (bands at 108 k-points) on 4 vCPUs (AMD EPYC).", "Our DFT code, r²SCAN single point with band energies, 5 runs (9 atoms, 360 k-points): from 16 s (bands at 252 k-points) to 24 s (bands at 629 k-points) on 16 vCPUs (AMD EPYC), summing to 94 s.", "BoltzTraP2, band interpolation and Boltzmann transport, 4 runs (9 atoms, 6 bands): from 5 s (56 irreducible k-points) to 8 s (629 irreducible k-points) on 4 vCPUs (Intel Xeon), summing to 24 s.", "Together these used 32 vCPU-minutes."]}}